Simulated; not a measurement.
{"material": "monolayer BiOBr on Hf(0001)", "family": "contacts to monolayer semiconductors", "design": {"channel": "BiOBr", "contact": "Hf", "face": null}, "system": "monolayer BiOBr on Hf(0001)", "channel": "BiOBr", "contact": "Hf", "contact_structure": "hcp", "contact_face": "(0001)", "method": "One unstrained sheet on a slab of the contact, relaxed in r²SCAN+rVV10 by our DFT code, with 0.1 eV of Gaussian smearing, from a structure that the learned potential PET-MAD had chosen and relaxed. The Fermi level and the electrostatic potential are from r²SCAN+rVV10 single points in our DFT code. The work of separation is from r²SCAN+rVV10 single points on the whole and its two parts, in our DFT code. The free sheet's HSE06 band edges, from our DFT code, with spin–orbit shifts from HSE06 runs with and without the coupling in our DFT code, are placed by the electrostatic potential at the sheet's innermost atoms. The values are the cells' weighted mean. The check against measurements used spin–orbit shifts from r²SCAN+rVV10 in VASP, and wasn't repeated with the shifts that are used here.", "check_against_measurements": {"summary": "Against published spectra of 18 monolayers on clean conductors (such as those of Bruix et al.), hole barriers were 0.20 eV off (root mean square, and 0.64 at worst), and the change from one channel to another 0.13 eV off, while three monolayer transistors' electron barriers (Xing et al. and Liu et al.) were 0.16 to 0.63 eV under the calculated ones. The change from one contact to another is much less sure: in those spectra it was 0.23 eV off, no better than predicting no change (0.20), and in devices, mostly of thicker flakes that were calculated as one sheet, it was 0.34 eV off against 0.42, a gain that rests on one laboratory's series, with only 5 of 14 large calculated changes measured at half their size or more. One more measured contact gave no result, as its relaxation didn't settle. A later comparison, with one spectrum each of MoSSe, WSSe, PtTe₂, phosphorene, arsenene and PbI₂ (such as that of Sakano et al.), was worse: their hole barriers were 0.38 eV off (0.73 for phosphorene), and a change of channel 0.41 eV, against 0.73 for predicting none. Beyond those, only the dichalcogenides of Mo and W, PtSe₂, InSe and GaSe were compared. The other properties, the metallic compounds and most of the other contacts weren't.", "properties": {"electron barrier": {"bar": "missed, with an error of 0.23 eV in a change of contact in spectra, against 0.20 for predicting no change, though it met the bar in devices and, over all the spectra, for a change of channel", "least_change_taken_as_resolved": "0.45 eV"}, "hole barrier": {"bar": "missed, with an error of 0.23 eV in a change of contact in spectra, against 0.20 for predicting no change, though it met the bar in devices and, over all the spectra, for a change of channel", "least_change_taken_as_resolved": "0.45 eV"}}, "failed": {"a barrier's change between two contacts, against spectra": "an error in a change of 0.23 eV, against a bar of 0.40 and 0.20 for predicting no change, though it beat that against devices"}}, "limits": "This is an ideal, clean and static contact to an undoped sheet, unlike a metal that is evaporated straight onto one. The free sheet's edges are moved rigidly, which leaves out the contact's screening of the gap and the mixing of their states. Barriers read from transistors can be far lower. Only pure Fe, Co and Ni have spin, and no charge density wave is looked for, though a contact's free top layer can relax into one. The sheet can shift one thin slab's work function by up to about 0.3 eV.", "caution": "Some of these results are doubtful; see the notes after them.", "definitions": "The electron barrier is the sheet's conduction edge less the Fermi level, and the hole barrier the Fermi level less its valence edge. The spacing is between the two facing planes of atoms. The work of separation parts the two without letting either relax.", "free_sheet": {"structure": "matlockite type", "lattice_A": [3.898, 3.898], "ionisation_energy_eV": 7.879, "electron_affinity_eV": 4.886}, "values": {"electron_barrier_eV": -0.784, "hole_barrier_eV": 3.778, "work_function_of_slab_underside_eV": 4.578, "vacuum_level_change_on_adding_sheet_eV": -0.398, "rigid_work_of_separation_J_per_m2": 0.826, "spacing_between_outer_planes_A": 2.323}, "cells": [{"contact_thickness": "4 planes", "contact_strains": [-0.0007, -0.011], "area_A2": 121.58, "weight": 0.5, "values": {"electron_barrier_eV": -0.784, "hole_barrier_eV": 3.778, "work_function_of_slab_underside_eV": 4.567, "vacuum_level_change_on_adding_sheet_eV": -0.387, "rigid_work_of_separation_J_per_m2": 0.812, "spacing_between_outer_planes_A": 2.332}, "largest_force_eV_per_A": 0.034, "structure_from_learned_potential": {"cell_A": [[3.898, 3.898, 0.0], [-15.594, 15.594, 0.0], [0.0, 0.0, 29.766]], "symbols": ["Bi", "Br", "Bi", "O", "O", "Br", "Bi", "Br", "Bi", "O", "O", "Br", "Bi", "Br", "Bi", "O", "O", "Br", "Bi", "Br", "Bi", "O", "O", "Br", "Bi", "Br", "Bi", "O", "O", "Br", "Bi", "Br", "Bi", "O", "O", "Br", "Bi", "Br", "Bi", "O", "O", "Br", "Bi", "Br", "Bi", "O", "O", "Br", "Hf", "Hf", "Hf", "Hf", "Hf", "Hf", "Hf", "Hf", "Hf", "Hf", "Hf", "Hf", "Hf", "Hf", "Hf", "Hf", "Hf", "Hf", "Hf", "Hf", "Hf", "Hf", "Hf", "Hf", "Hf", "Hf", "Hf", "Hf", "Hf", "Hf", "Hf", "Hf", "Hf", "Hf", "Hf", "Hf", "Hf", "Hf", "Hf", "Hf", "Hf", "Hf", "Hf", "Hf", "Hf", "Hf", "Hf", "Hf", "Hf", "Hf", "Hf", "Hf", "Hf", "Hf", "Hf", "Hf"], "positions_A": [[-9.229, 15.089, 21.17], [-7.282, 17.024, 22.766], [-7.276, 17.048, 18.682], [-9.231, 17.032, 19.872], [-7.292, 15.082, 19.86], [-9.175, 15.199, 16.836], [-9.243, 18.975, 21.178], [-7.291, 20.921, 22.761], [-7.299, 20.926, 18.678], [-9.24, 20.913, 19.884], [-7.282, 18.974, 19.885], [-9.271, 18.942, 16.937], [-5.334, 11.176, 21.147], [-3.381, 13.113, 22.744], [-3.396, 13.139, 18.647], [-5.354, 13.125, 19.858], [-3.384, 11.182, 19.845], [-5.331, 11.198, 16.934], [-5.345, 15.069, 21.163], [-3.381, 17.009, 22.759], [-3.406, 17.02, 18.666], [-5.342, 17.034, 19.878], [-3.408, 15.08, 19.864], [-5.401, 15.002, 16.887], [-1.458, 7.276, 21.117], [0.504, 9.225, 22.727], [0.49, 9.214, 18.619], [-1.442, 9.222, 19.828], [0.507, 7.278, 19.833], [-1.544, 7.196, 16.858], [-1.436, 11.183, 21.125], [0.517, 13.116, 22.732], [0.507, 13.146, 18.625], [-1.44, 13.14, 19.843], [0.499, 11.17, 19.815], [-1.435, 11.262, 16.887], [2.446, 3.392, 21.166], [4.393, 5.339, 22.759], [4.416, 5.32, 18.671], [2.458, 5.339, 19.863], [4.397, 3.375, 19.881], [2.458, 3.352, 16.942], [2.455, 7.299, 21.137], [4.39, 9.247, 22.739], [4.428, 9.236, 18.643], [2.454, 9.224, 19.818], [4.415, 7.286, 19.853], [2.592, 7.3, 16.837], [0.801, 3.038, 14.542], [0.009, -0.014, 14.485], [-1.405, 5.288, 14.566], [-2.268, 2.187, 14.447], [-3.598, 7.509, 14.542], [-4.44, 4.456, 14.44], [-5.865, 9.707, 14.509], [-6.714, 6.646, 14.48], [-8.069, 11.975, 14.445], [-8.919, 8.922, 14.527], [-10.335, 14.156, 14.443], [-11.153, 11.112, 14.562], [-12.535, 16.43, 14.476], [-13.386, 13.333, 14.554], [-0.464, 1.764, 12.054], [-12.995, 18.193, 12.054], [-2.692, 3.991, 12.054], [0.371, 4.827, 12.054], [-4.92, 6.219, 12.054], [-1.856, 7.054, 12.054], [-7.147, 8.447, 12.054], [-4.084, 9.282, 12.054], [-9.375, 10.674, 12.054], [-6.312, 11.51, 12.054], [-11.603, 12.902, 12.054], [-8.54, 13.738, 12.054], [-13.83, 15.13, 12.054], [-10.767, 15.965, 12.054], [0.835, 3.063, 9.427], [0.0, 0.0, 9.427], [-1.392, 5.291, 9.427], [-2.228, 2.228, 9.427], [-3.62, 7.518, 9.427], [-4.455, 4.455, 9.427], [-5.848, 9.746, 9.427], [-6.683, 6.683, 9.427], [-8.075, 11.974, 9.427], [-8.911, 8.911, 9.427], [-10.303, 14.202, 9.427], [-11.138, 11.138, 9.427], [-12.531, 16.429, 9.427], [-13.366, 13.366, 9.427], [-0.464, 1.764, 7.0], [-12.995, 18.193, 7.0], [-2.692, 3.991, 7.0], [0.371, 4.827, 7.0], [-4.92, 6.219, 7.0], [-1.856, 7.054, 7.0], [-7.147, 8.447, 7.0], [-4.084, 9.282, 7.0], [-9.375, 10.674, 7.0], [-6.312, 11.51, 7.0], [-11.603, 12.902, 7.0], [-8.54, 13.738, 7.0], [-13.83, 15.13, 7.0], [-10.767, 15.965, 7.0]]}, "structure_after_dft": {"cell_A": [[3.898, 3.898, 0.0], [-15.594, 15.594, 0.0], [0.0, 0.0, 29.766]], "symbols": ["Bi", "Br", "Bi", "O", "O", "Br", "Bi", "Br", "Bi", "O", "O", "Br", "Bi", "Br", "Bi", "O", "O", "Br", "Bi", "Br", "Bi", "O", "O", "Br", "Bi", "Br", "Bi", "O", "O", "Br", "Bi", "Br", "Bi", "O", "O", "Br", "Bi", "Br", "Bi", "O", "O", "Br", "Bi", "Br", "Bi", "O", "O", "Br", "Hf", "Hf", "Hf", "Hf", "Hf", "Hf", "Hf", "Hf", "Hf", "Hf", "Hf", "Hf", "Hf", "Hf", "Hf", "Hf", "Hf", "Hf", "Hf", "Hf", "Hf", "Hf", "Hf", "Hf", "Hf", "Hf", "Hf", "Hf", "Hf", "Hf", "Hf", "Hf", "Hf", "Hf", "Hf", "Hf", "Hf", "Hf", "Hf", "Hf", "Hf", "Hf", "Hf", "Hf", "Hf", "Hf", "Hf", "Hf", "Hf", "Hf", "Hf", "Hf", "Hf", "Hf", "Hf", "Hf"], "positions_A": [[-9.195, 15.129, 21.086], [-7.259, 17.066, 22.666], [-7.235, 17.087, 18.601], [-9.209, 17.072, 19.797], [-7.261, 15.115, 19.79], [-9.179, 15.218, 16.751], [-9.203, 18.999, 21.092], [-7.273, 20.971, 22.66], [-7.279, 20.973, 18.599], [-9.201, 20.953, 19.811], [-7.244, 19.018, 19.81], [-9.19, 18.982, 16.902], [-5.296, 11.219, 21.073], [-3.356, 13.17, 22.652], [-3.37, 13.194, 18.58], [-5.311, 13.158, 19.791], [-3.344, 11.225, 19.787], [-5.254, 11.209, 16.856], [-5.32, 15.112, 21.084], [-3.364, 17.062, 22.65], [-3.369, 17.05, 18.582], [-5.307, 17.077, 19.806], [-3.37, 15.125, 19.798], [-5.366, 15.094, 16.896], [-1.418, 7.308, 21.062], [0.544, 9.263, 22.633], [0.522, 9.26, 18.57], [-1.403, 9.27, 19.779], [0.546, 7.326, 19.775], [-1.468, 7.258, 16.872], [-1.407, 11.236, 21.064], [0.558, 13.159, 22.646], [0.559, 13.176, 18.583], [-1.407, 13.185, 19.784], [0.53, 11.219, 19.775], [-1.429, 11.313, 16.808], [2.476, 3.431, 21.084], [4.424, 5.388, 22.653], [4.459, 5.35, 18.592], [2.494, 5.387, 19.791], [4.428, 3.425, 19.806], [2.472, 3.452, 16.895], [2.502, 7.33, 21.062], [4.43, 9.284, 22.645], [4.459, 9.29, 18.582], [2.486, 9.266, 19.766], [4.451, 7.322, 19.783], [2.61, 7.32, 16.76], [0.815, 3.037, 14.544], [0.032, -0.027, 14.499], [-1.4, 5.319, 14.555], [-2.278, 2.19, 14.468], [-3.577, 7.507, 14.541], [-4.444, 4.474, 14.461], [-5.885, 9.707, 14.516], [-6.722, 6.639, 14.493], [-8.053, 11.971, 14.47], [-8.931, 8.944, 14.529], [-10.342, 14.151, 14.459], [-11.126, 11.118, 14.562], [-12.55, 16.457, 14.488], [-13.388, 13.354, 14.555], [-0.464, 1.764, 12.118], [-12.995, 18.193, 12.118], [-2.692, 3.991, 12.118], [0.371, 4.827, 12.118], [-4.92, 6.219, 12.118], [-1.856, 7.054, 12.118], [-7.147, 8.447, 12.118], [-4.084, 9.282, 12.118], [-9.375, 10.674, 12.118], [-6.312, 11.51, 12.118], [-11.603, 12.902, 12.118], [-8.54, 13.738, 12.118], [-13.83, 15.13, 12.118], [-10.767, 15.965, 12.118], [0.835, 3.063, 9.474], [0.0, 0.0, 9.474], [-1.392, 5.291, 9.474], [-2.228, 2.228, 9.474], [-3.62, 7.518, 9.474], [-4.455, 4.455, 9.474], [-5.848, 9.746, 9.474], [-6.683, 6.683, 9.474], [-8.075, 11.974, 9.474], [-8.911, 8.911, 9.474], [-10.303, 14.202, 9.474], [-11.138, 11.138, 9.474], [-12.531, 16.429, 9.474], [-13.366, 13.366, 9.474], [-0.464, 1.764, 7.11], [-12.995, 18.193, 7.11], [-2.692, 3.991, 7.11], [0.371, 4.827, 7.11], [-4.92, 6.219, 7.11], [-1.856, 7.054, 7.11], [-7.147, 8.447, 7.11], [-4.084, 9.282, 7.11], [-9.375, 10.674, 7.11], [-6.312, 11.51, 7.11], [-11.603, 12.902, 7.11], [-8.54, 13.738, 7.11], [-13.83, 15.13, 7.11], [-10.767, 15.965, 7.11]]}}, {"contact_thickness": "5 planes", "contact_strains": [-0.0007, -0.011], "area_A2": 121.58, "weight": 0.5, "values": {"electron_barrier_eV": -0.784, "hole_barrier_eV": 3.777, "work_function_of_slab_underside_eV": 4.588, "vacuum_level_change_on_adding_sheet_eV": -0.41, "rigid_work_of_separation_J_per_m2": 0.839, "spacing_between_outer_planes_A": 2.314}, "largest_force_eV_per_A": 0.04, "structure_from_learned_potential": {"cell_A": [[3.898, 3.898, 0.0], [-15.594, 15.594, 0.0], [0.0, 0.0, 32.297]], "symbols": ["Bi", "Br", "Bi", "O", "O", "Br", "Bi", "Br", "Bi", "O", "O", "Br", "Bi", "Br", "Bi", "O", "O", "Br", "Bi", "Br", "Bi", "O", "O", "Br", "Bi", "Br", "Bi", "O", "O", "Br", "Bi", "Br", "Bi", "O", "O", "Br", "Bi", "Br", "Bi", "O", "O", "Br", "Bi", "Br", "Bi", "O", "O", "Br", "Hf", "Hf", "Hf", "Hf", "Hf", "Hf", "Hf", "Hf", "Hf", "Hf", "Hf", "Hf", "Hf", "Hf", "Hf", "Hf", "Hf", "Hf", "Hf", "Hf", "Hf", "Hf", "Hf", "Hf", "Hf", "Hf", "Hf", "Hf", "Hf", "Hf", "Hf", "Hf", "Hf", "Hf", "Hf", "Hf", "Hf", "Hf", "Hf", "Hf", "Hf", "Hf", "Hf", "Hf", "Hf", "Hf", "Hf", "Hf", "Hf", "Hf", "Hf", "Hf", "Hf", "Hf", "Hf", "Hf", "Hf", "Hf", "Hf", "Hf", "Hf", "Hf", "Hf", "Hf", "Hf", "Hf", "Hf", "Hf", "Hf", "Hf"], "positions_A": [[-9.223, 15.084, 23.704], [-7.274, 17.021, 25.297], [-7.271, 17.045, 21.215], [-9.224, 17.029, 22.406], [-7.285, 15.08, 22.393], [-9.174, 15.194, 19.372], [-9.237, 18.971, 23.713], [-7.283, 20.918, 25.295], [-7.292, 20.921, 21.214], [-9.234, 20.909, 22.419], [-7.275, 18.971, 22.42], [-9.266, 18.941, 19.471], [-5.328, 11.171, 23.679], [-3.374, 13.108, 25.277], [-3.392, 13.136, 21.18], [-5.349, 13.122, 22.392], [-3.38, 11.177, 22.377], [-5.323, 11.194, 19.468], [-5.338, 15.065, 23.696], [-3.374, 17.007, 25.292], [-3.4, 17.017, 21.199], [-5.336, 17.031, 22.411], [-3.402, 15.078, 22.397], [-5.396, 15.0, 19.418], [-1.452, 7.273, 23.648], [0.512, 9.223, 25.257], [0.496, 9.211, 21.146], [-1.435, 9.219, 22.358], [0.514, 7.275, 22.363], [-1.534, 7.191, 19.39], [-1.429, 11.178, 23.656], [0.523, 13.112, 25.263], [0.514, 13.14, 21.156], [-1.435, 13.135, 22.375], [0.506, 11.166, 22.347], [-1.436, 11.261, 19.423], [2.451, 3.389, 23.701], [4.398, 5.337, 25.293], [4.422, 5.314, 21.205], [2.464, 5.334, 22.398], [4.403, 3.37, 22.416], [2.463, 3.345, 19.475], [2.46, 7.298, 23.669], [4.397, 9.244, 25.271], [4.435, 9.232, 21.176], [2.462, 9.222, 22.35], [4.421, 7.282, 22.386], [2.6, 7.289, 19.375], [0.801, 3.041, 17.08], [0.009, -0.015, 17.02], [-1.41, 5.283, 17.11], [-2.271, 2.187, 16.982], [-3.596, 7.507, 17.085], [-4.439, 4.456, 16.975], [-5.862, 9.708, 17.045], [-6.712, 6.646, 17.016], [-8.069, 11.974, 16.979], [-8.919, 8.923, 17.067], [-10.336, 14.153, 16.979], [-11.155, 11.109, 17.102], [-12.537, 16.429, 17.012], [-13.387, 13.331, 17.092], [-0.464, 1.764, 14.579], [-12.995, 18.193, 14.579], [-2.692, 3.991, 14.579], [0.371, 4.827, 14.579], [-4.92, 6.219, 14.579], [-1.856, 7.054, 14.579], [-7.147, 8.447, 14.579], [-4.084, 9.282, 14.579], [-9.375, 10.674, 14.579], [-6.312, 11.51, 14.579], [-11.603, 12.902, 14.579], [-8.54, 13.738, 14.579], [-13.83, 15.13, 14.579], [-10.767, 15.965, 14.579], [0.835, 3.063, 12.007], [0.0, 0.0, 12.007], [-1.392, 5.291, 12.007], [-2.228, 2.228, 12.007], [-3.62, 7.518, 12.007], [-4.455, 4.455, 12.007], [-5.848, 9.746, 12.007], [-6.683, 6.683, 12.007], [-8.075, 11.974, 12.007], [-8.911, 8.911, 12.007], [-10.303, 14.202, 12.007], [-11.138, 11.138, 12.007], [-12.531, 16.429, 12.007], [-13.366, 13.366, 12.007], [-0.464, 1.764, 9.435], [-12.995, 18.193, 9.435], [-2.692, 3.991, 9.435], [0.371, 4.827, 9.435], [-4.92, 6.219, 9.435], [-1.856, 7.054, 9.435], [-7.147, 8.447, 9.435], [-4.084, 9.282, 9.435], [-9.375, 10.674, 9.435], [-6.312, 11.51, 9.435], [-11.603, 12.902, 9.435], [-8.54, 13.738, 9.435], [-13.83, 15.13, 9.435], [-10.767, 15.965, 9.435], [0.835, 3.063, 7.0], [0.0, 0.0, 7.0], [-1.392, 5.291, 7.0], [-2.228, 2.228, 7.0], [-3.62, 7.518, 7.0], [-4.455, 4.455, 7.0], [-5.848, 9.746, 7.0], [-6.683, 6.683, 7.0], [-8.075, 11.974, 7.0], [-8.911, 8.911, 7.0], [-10.303, 14.202, 7.0], [-11.138, 11.138, 7.0], [-12.531, 16.429, 7.0], [-13.366, 13.366, 7.0]]}, "structure_after_dft": {"cell_A": [[3.898, 3.898, 0.0], [-15.594, 15.594, 0.0], [0.0, 0.0, 32.297]], "symbols": ["Bi", "Br", "Bi", "O", "O", "Br", "Bi", "Br", "Bi", "O", "O", "Br", "Bi", "Br", "Bi", "O", "O", "Br", "Bi", "Br", "Bi", "O", "O", "Br", "Bi", "Br", "Bi", "O", "O", "Br", "Bi", "Br", "Bi", "O", "O", "Br", "Bi", "Br", "Bi", "O", "O", "Br", "Bi", "Br", "Bi", "O", "O", "Br", "Hf", "Hf", "Hf", "Hf", "Hf", "Hf", "Hf", "Hf", "Hf", "Hf", "Hf", "Hf", "Hf", "Hf", "Hf", "Hf", "Hf", "Hf", "Hf", "Hf", "Hf", "Hf", "Hf", "Hf", "Hf", "Hf", "Hf", "Hf", "Hf", "Hf", "Hf", "Hf", "Hf", "Hf", "Hf", "Hf", "Hf", "Hf", "Hf", "Hf", "Hf", "Hf", "Hf", "Hf", "Hf", "Hf", "Hf", "Hf", "Hf", "Hf", "Hf", "Hf", "Hf", "Hf", "Hf", "Hf", "Hf", "Hf", "Hf", "Hf", "Hf", "Hf", "Hf", "Hf", "Hf", "Hf", "Hf", "Hf", "Hf", "Hf"], "positions_A": [[-9.185, 15.133, 23.604], [-7.243, 17.068, 25.178], [-7.222, 17.09, 21.126], [-9.197, 17.076, 22.315], [-7.248, 15.12, 22.308], [-9.165, 15.226, 19.274], [-9.191, 19.006, 23.606], [-7.263, 20.976, 25.178], [-7.265, 20.979, 21.111], [-9.19, 20.957, 22.32], [-7.232, 19.024, 22.329], [-9.158, 18.971, 19.413], [-5.281, 11.225, 23.582], [-3.338, 13.175, 25.161], [-3.357, 13.204, 21.09], [-5.297, 13.166, 22.3], [-3.33, 11.232, 22.295], [-5.221, 11.21, 19.366], [-5.305, 15.116, 23.599], [-3.346, 17.064, 25.164], [-3.356, 17.057, 21.094], [-5.292, 17.082, 22.323], [-3.356, 15.132, 22.307], [-5.371, 15.11, 19.408], [-1.406, 7.312, 23.58], [0.556, 9.274, 25.15], [0.535, 9.264, 21.084], [-1.388, 9.276, 22.292], [0.56, 7.333, 22.293], [-1.457, 7.248, 19.384], [-1.394, 11.244, 23.576], [0.568, 13.17, 25.157], [0.578, 13.181, 21.098], [-1.393, 13.192, 22.292], [0.545, 11.225, 22.29], [-1.418, 11.337, 19.322], [2.488, 3.435, 23.596], [4.433, 5.395, 25.167], [4.472, 5.354, 21.099], [2.508, 5.392, 22.306], [4.44, 3.429, 22.316], [2.474, 3.469, 19.407], [2.519, 7.335, 23.58], [4.445, 9.286, 25.161], [4.472, 9.3, 21.104], [2.5, 9.273, 22.286], [4.464, 7.326, 22.295], [2.628, 7.33, 19.278], [0.81, 3.036, 17.079], [0.035, -0.025, 17.029], [-1.409, 5.314, 17.085], [-2.27, 2.194, 17.006], [-3.577, 7.504, 17.069], [-4.448, 4.475, 16.989], [-5.883, 9.706, 17.051], [-6.721, 6.644, 17.03], [-8.049, 11.968, 16.999], [-8.931, 8.946, 17.06], [-10.336, 14.161, 17.0], [-11.13, 11.108, 17.092], [-12.553, 16.463, 17.019], [-13.395, 13.348, 17.087], [-0.464, 1.764, 14.619], [-12.995, 18.193, 14.619], [-2.692, 3.991, 14.619], [0.371, 4.827, 14.619], [-4.92, 6.219, 14.619], [-1.856, 7.054, 14.619], [-7.147, 8.447, 14.619], [-4.084, 9.282, 14.619], [-9.375, 10.674, 14.619], [-6.312, 11.51, 14.619], [-11.603, 12.902, 14.619], [-8.54, 13.738, 14.619], [-13.83, 15.13, 14.619], [-10.767, 15.965, 14.619], [0.835, 3.063, 12.082], [0.0, 0.0, 12.082], [-1.392, 5.291, 12.082], [-2.228, 2.228, 12.082], [-3.62, 7.518, 12.082], [-4.455, 4.455, 12.082], [-5.848, 9.746, 12.082], [-6.683, 6.683, 12.082], [-8.075, 11.974, 12.082], [-8.911, 8.911, 12.082], [-10.303, 14.202, 12.082], [-11.138, 11.138, 12.082], [-12.531, 16.429, 12.082], [-13.366, 13.366, 12.082], [-0.464, 1.764, 9.497], [-12.995, 18.193, 9.497], [-2.692, 3.991, 9.497], [0.371, 4.827, 9.497], [-4.92, 6.219, 9.497], [-1.856, 7.054, 9.497], [-7.147, 8.447, 9.497], [-4.084, 9.282, 9.497], [-9.375, 10.674, 9.497], [-6.312, 11.51, 9.497], [-11.603, 12.902, 9.497], [-8.54, 13.738, 9.497], [-13.83, 15.13, 9.497], [-10.767, 15.965, 9.497], [0.835, 3.063, 7.126], [0.0, 0.0, 7.126], [-1.392, 5.291, 7.126], [-2.228, 2.228, 7.126], [-3.62, 7.518, 7.126], [-4.455, 4.455, 7.126], [-5.848, 9.746, 7.126], [-6.683, 6.683, 7.126], [-8.075, 11.974, 7.126], [-8.911, 8.911, 7.126], [-10.303, 14.202, 7.126], [-11.138, 11.138, 7.126], [-12.531, 16.429, 7.126], [-13.366, 13.366, 7.126]]}}], "notes_on_the_results": {"notes": ["in the slab's own method the sheet's conduction edge lies at −0.60 eV from the Fermi level, so with 0.1 eV of smearing electrons enter that band and hold the Fermi level there; the electron barrier uses HSE06's edge with its spin–orbit shift, which lies at −0.18 eV from that one", "a negative electron barrier means that there is none, and its size is overstated, by up to 0.18 eV, since in the slab's own method, which has no spin–orbit coupling, that band begins to fill so much later", "some of the sheet's atoms lie about a bond's length from the contact's, so mixed states may lie in its gap"]}, "run_times": ["starting structure from the learned potential PET-MAD, 2 runs (104 to 118 atoms): 65 to 87 s each on 16 vCPUs (AMD EPYC).", "r²SCAN+rVV10 relaxation in our DFT code, 2 runs (104 to 118 atoms): 2,882 to 3,128 s each on 60 vCPUs (AMD EPYC, Intel Xeon).", "r²SCAN+rVV10 single point in our DFT code, 2 runs (104 to 118 atoms): 244 to 392 s each on 60 vCPUs (AMD EPYC).", "r²SCAN+rVV10 single points on the whole and its two parts in our DFT code, 2 runs (104 to 118 atoms): 480 to 697 s each on 60 vCPUs (Intel Xeon).", "HSE06 run on the free sheet of BiOBr for its spin–orbit shifts, without the coupling, started from r²SCAN, in our DFT code (6 atoms): 557 s on 16 vCPUs (Intel Xeon).", "HSE06 run on the free sheet of BiOBr for its spin–orbit shifts, with the coupling, started from r²SCAN, in our DFT code (6 atoms): 3,389 s on 16 vCPUs (Intel Xeon)."]}